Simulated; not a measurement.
{"formula": "MnUSe4", "space_group": "P2/m", "property": "band gap", "method": {"name": "HSE06, without phonons or spin–orbit coupling", "program": "dft", "known_error": "In our tests HSE06 and r²SCAN disagreed on which magnets are half-metals, as on Co₂MnSi and Co₂FeSi, and we have no test of one spin's gap against measurement."}, "notes": ["HSE06 exaggerates a metal's splitting of the spins, and can make a half-metal of one that really has no such gap, or no moments.", "The calculation keeps the crystal's symmetry, so it could miss a gap that needs orbitals or charges to order, or atoms to pair.", "The remaining notes are on the crystal's structure and ground state.", "A partly filled 5f shell has several states in r²SCAN, and a calculation can end in one that is up to 0.1 eV per atom above the lowest, with another gap and another ranking of the magnetic orders.", "The ground state's moments on uranium are the spins alone, without the orbital moments that spin–orbit coupling brings. The real moments on uranium, and their order, may be quite different, or they may vanish.", "r²SCAN puts the filled 5f levels of uranium too high and the empty ones too low, which can close a gap, and then makes its magnetic order unreliable.", "Without a U, r²SCAN+rVV10 can turn an insulating sulfide or selenide with moments into a metal, as r²SCAN did GaV₄S₈ in our tests, though most such metals had no gap in HSE06 either.", "r²SCAN+rVV10 can give a metal moments that are too large, or that the real one lacks, and can choose the wrong order."], "caution": "The crystal's structure or ground state is in some doubt; see the notes after the results.", "structure": {"cell": {"a": 6.393, "b": 3.947, "c": 6.155, "beta": 88.55}, "sites": [["Mn", "1a", 0, 0, 0], ["U", "1e", 0.5, 0.5, 0], ["Se", "2m", 0.3106, 0, 0.2555], ["Se", "2n", 0.1551, 0.5, 0.7584]], "relaxed_in": "r²SCAN+rVV10", "starting_structure": "a calculated one from the Alexandria database"}, "values": {"band_gap_eV": 0.0, "gap_of_one_spin_eV": 2.47}, "ground_state": {"method": "r²SCAN+rVV10", "program": "dft", "energy_above_hull_meV_per_atom": 92, "band_gap_eV": 0.0, "band_gap_with_spin_orbit_eV": 0.0, "magnetic_order": "ferromagnetic"}, "notes_on_the_results": {"notes": ["The valence and conduction bands overlap, by at least 0.40 eV.", "It is a half-metal in HSE06: the minority spin has a gap of 2.47 eV, with the Fermi level about 0.7 eV above the gap's lower edge.", "In r²SCAN+rVV10 it is a half-metal too.", "The remaining notes are on the crystal's structure and ground state.", "The gap depends on the magnetic order: on the k-points of the final runs in r²SCAN+rVV10, an order with opposed spins at +16.5 meV per Mn or U atom has a gap of about 0.5 eV, where the given order has none."]}, "run_times": {"this_property": ["HSE06 single point with band energies (6 atoms, 108 k-points, bands at 15 k-points, spin-polarised): 38 min on 16 vCPUs (Intel Xeon).", "PBEsol+U single point, 5 runs (6 atoms, 18 k-points, spin-polarised): 12 to 59 s each on 4 vCPUs (Intel Xeon), summing to 2.3 min.", "PBEsol+U search for the lowest filling of the orbitals (6 atoms, 18 k-points, spin-polarised, light settings): 2.2 min on 4 vCPUs (Intel Xeon).", "HSE06 single point with band energies, with its SCF unconverged, 6 runs (6 atoms, 108 k-points, bands at 15 k-points, spin-polarised): 71 s to 4.5 min each on 16 vCPUs, summing to 17 min.", "Together these used 15 vCPU-hours."]}}